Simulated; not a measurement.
{"formula": "MnCr2RuO8", "space_group": "Cmmm", "property": "magnetocrystalline anisotropy and orbital moments", "method": {"name": "r²SCAN with spin–orbit coupling, by second variation with a local stand-in for r²SCAN's exchange–correlation kernel in the spins' response", "program": "dft", "known_error": "On 20 ferromagnetic metals in our tests, given their measured structures and orders, it had the measured easy direction for 15 and the anisotropy constant within a factor of two for 10, but another order can reverse its sign."}, "notes": ["These values belong to the calculated collinear order, which may well not be the real one, and another order would have others.", "The finest k-mesh has 1,728 points, with 133 empty bands and a smearing of 0.1 eV.", "In the calculated order, spins are parallel out to 2.88 Å, and opposed in all of the Mn–Ru pairs at 2.94 Å and in none of the Cr–Cr pairs at 3.00 Å. The real crystal's pattern can be another.", "An element's sites are numbered as they come in the structure.", "The remaining notes are on the crystal's structure and ground state.", "r²SCAN+U can choose the wrong magnetic order, or give one to a crystal that really has none."], "caution": "The crystal's structure or ground state is in some doubt; see the notes after the results.", "values": {"anisotropy_constant_MJ_per_m3": null}, "structure": {"cell": {"a": 6.279, "b": 6.354, "c": 5.885}, "sites": [["Mn", "2a", 0, 0, 0], ["Cr", "4l", 0, 0.5, 0.2451], ["Ru", "2d", 0, 0, 0.5], ["O", "4g", 0.3025, 0, 0], ["O", "4h", 0.306, 0, 0.5], ["O", "8n", 0, 0.1949, 0.2464]], "relaxed_in": "r²SCAN+U (U = 1.7 eV on Mn and 1 eV on Cr)", "starting_structure": "a calculated one from the Alexandria database"}, "ground_state": {"method": "r²SCAN+U", "program": "dft", "energy_above_hull_meV_per_atom": 17, "magnetic_order": "antiferromagnetic", "kind_of_order_is_decided_in_this_method": false}, "notes_on_the_results": {"notes": ["None of the figures below is given as a value, since it is an oxide or a halide that comes out as a metal, which is often false and then spoils the anisotropy.", "Spin–orbit coupling is added to the collinear state by second variation. In r²SCAN the spin moments within atomic spheres are Mn ±2.51, Cr ±1.94, Ru ±0.91, O1 ±0.05, O2 ±0.07, O3 ±0.11 μB. This calculation leaves out the U, so its moments and gap differ from the ground state's. The magnetic atoms are taken to be those of Mn, Cr and Ru.", "The easiest direction comes out as b. Spins along c cost 0.0037 meV per magnetic atom more, and along a, the hardest, 0.1340. The barrier between the first two is K = 0.020 MJ/m³, to within about 0.061 from the k-points and their smearing.", "Orbital moments within atomic spheres, in second variation, with the spins along b and then along c, and positive where parallel to the atom's spin: Mn −0.020 and −0.016; Cr −0.032 and −0.032; Ru 0.007 and 0.017; O1 −0.001 and 0.003; O2 −0.003 and 0.001; O3 0.003 and 0.001 μB.", "The remaining notes are on the crystal's structure and ground state.", "The magnetic order is undecided, since the lowest states are too close to rank with confidence.", "The crystal comes out as a metal with its U, which suits insulators: a U favours moments, and an order of charges or orbitals that would open a gap can be missed.", "The ground state leaves out spin–orbit coupling, which is strong on Ru, and can change or remove the moments, and with them the order and any gap."]}, "run_times": {"this_property": ["r²SCAN single point with force-theorem magnetic anisotropy, 2 runs (24 atoms, 216 k-points, spin-polarised): 42 s and 5.8 min (1,728-point k-mesh for the non-self-consistent bands) on 16 vCPUs.", "pymatgen, Ewald sums of magnetic dipoles: 1 s on 4 vCPUs (AMD EPYC).", "Together these used 1.7 vCPU-hours."]}}